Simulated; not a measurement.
{"formula": "Rb2ZnH4", "space_group": "Pnma", "property": "surface energy and band edges", "of": {"face": "(0 1 0)", "termination": "H, with Rb2ZnH2 at 1.34 Å beneath it as cut"}, "method": {"name": "r²SCAN on a slab, with HSE06 for the band edges that are marked so", "program": "dft", "known_error": "In our tests on ten faces, ionisation energies were on average 0.4 eV off in HSE06 and 0.8 in r²SCAN, and up to 1.1 and 1.7 too low (MgO), and seven faces' affinities 0.3 and 0.4 eV off on average, and up to 0.9 and 1.2; the surface energy is untested."}, "notes": ["The band edges are the crystal's own, and leave out the face's states in the gap.", "The cut breaks 23.3 Rb–H (2.89 to 3.16 Å) bonds per nm², for the two new faces together.", "The slab is bare and stoichiometric. A learned potential (PET-OMat) chose its cut and starting positions, from which r²SCAN relaxed it, with its middle held. A reconstruction may have been missed.", "The remaining notes are on the crystal's structure and ground state.", "The gap in r²SCAN is typically 20 to 30% too narrow, by our tests."], "caution": "Some of these results are doubtful; see the notes after them.", "structure": {"cell": {"a": 8.142, "b": 5.997, "c": 10.55}, "sites": [["Rb", "4c", 0.0172, 0.25, 0.185], ["Rb", "4c", 0.3407, 0.25, 0.9045], ["Zn", "4c", 0.2578, 0.25, 0.5825], ["H", "4c", 0.1949, 0.25, 0.4337], ["H", "4c", 0.459, 0.25, 0.5937], ["H", "8d", 0.1835, 0.0261, 0.652]], "relaxed_in": "r²SCAN", "starting_structure": "a calculated one from the Materials Project", "slab": {"atoms": 84, "thickness_A": 18.0, "surface_cell": {"a": 8.14, "b": 10.55, "gamma": 90.0}}}, "values": {"surface_energy_J_per_m2": 0.27, "ionisation_energy_eV": 5.19, "electron_affinity_eV": 0.61, "ionisation_energy_hse06_eV": 5.67, "electron_affinity_hse06_eV": 0.47, "gap_at_face_eV": 4.08, "filled_surface_states_above_valence_top_eV": 0.16, "empty_surface_states_below_conduction_bottom_eV": 0.34, "tensile_surface_stress_averaged_over_directions_N_per_m": 0.0, "outer_atoms_move_out_from_slab_middle_A": {"H": -0.09}}, "ground_state": {"method": "r²SCAN", "program": "dft", "energy_above_hull_meV_per_atom": 0, "magnetic_order": "none"}, "notes_on_the_results": {"notes": ["The lowest of the face's empty states lies only 0.95 eV under the vacuum level, and so may reach well outside the face."]}, "run_times": {"this_property": ["The learned potential PET-OMat, first guess at the structure, which DFT may not use (28 atoms): 12 s on 4 vCPUs (AMD EPYC).", "The learned potential PET-OMat, screening and relaxations of candidate slabs, 3 runs (at most 128 atoms): from 67 s (1 face) to 10 min (14 faces) on 16 vCPUs (AMD EPYC), summing to 15 min.", "r²SCAN relaxation in a fixed cell, 8 runs (cell with vacuum): from 14 s (28 atoms, 6 k-points, 4 steps) to 28 s (56 atoms, 6 k-points, 4 steps) on 16 vCPUs (AMD EPYC), summing to 3.2 min.", "r²SCAN single point, 5 runs (28 atoms): from 12 s (24 k-points) to 31 s (12 k-points, cell with vacuum) on 4 vCPUs (AMD EPYC), summing to 94 s.", "r²SCAN single point, 10 runs (cell with vacuum): from 11 s (56 atoms, 4 k-points) to 30 s (84 atoms, 8 k-points) on 16 vCPUs (AMD EPYC), summing to 3.0 min.", "r²SCAN single point with band energies, 4 runs (cell with vacuum): from 48 s (84 atoms, 8 k-points, bands at 18 k-points) to 65 s (56 atoms, 12 k-points, bands at 22 k-points) on 16 vCPUs (AMD EPYC), summing to 3.5 min.", "r²SCAN single point with band energies (28 atoms, 18 k-points, bands at 1 k-point): 13 s on 4 vCPUs (AMD EPYC).", "HSE06 single point with band energies (28 atoms, 18 k-points, bands at 4 k-points): 26 s on 16 vCPUs (AMD EPYC).", "HSE06 single point, 4 runs (cell with vacuum): from 24 s (28 atoms, 6 k-points) to 76 s (56 atoms, 6 k-points) on 16 vCPUs (AMD EPYC), summing to 3.8 min.", "Together these used 7.9 vCPU-hours.", "These runs were for 4 cuts of its faces together."]}}